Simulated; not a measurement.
{"formula": "Cu2SiTe3", "space_group": "Cc", "property": "point defect", "of": {"defect": "Si on Te's site", "site": ["Te", "4a", 0.3799, 0.084, 0.1345]}, "method": {"name": "r²SCAN+rVV10 supercell at one k-point, searched from several starting structures in PBEsol, corrected for its size, and set against HSE06's band edges", "program": "VASP 6.6.1, with our DFT code for the band edges and the permittivity, and pydefect 0.10.1 for the correction"}, "notes": ["Only the nearest neighbours are listed, so longer bonds may be left out.", "The remaining notes are on the crystal's structure and ground state.", "The ground state's two gaps alone don't show whether spin–orbit coupling has inverted the bands.", "r²SCAN+rVV10 puts Cu's and Ag's filled d levels too high, so such a compound's gap is typically 0.6 to 1.1 eV too narrow, and can close.", "With spin–orbit coupling a gap in r²SCAN+rVV10 is usually too narrow, unless the bands are inverted, so it needn't be nearer the real one than the gap without."], "caution": "Some of these results are doubtful; see the notes after them.", "values": {"host_band_gap_eV": 0.87, "stable_charges": [0, -1, -2], "further_charges_may_be_stable": true, "transition_levels": [{"charges": "0/-1", "above_valence_band_eV": 0.03, "below_conduction_band_eV": 0.84, "kind": "shallow acceptor"}, {"charges": "-1/-2", "above_valence_band_eV": 0.11, "below_conduction_band_eV": 0.76, "kind": "shallow acceptor"}], "formation_energy_with_fermi_level_at_valence_band_top_eV": {"0": 1.62, "-1": 1.65, "-2": 1.76}, "formation_energy_with_fermi_level_in_mid_gap_eV": 0.89, "growth_for_these_energies": {"favours_the_defect": "most", "chemical_potentials_from_elements_at_0_K_eV": {"Si": -0.02, "Te": -0.15}, "in_equilibrium_with": ["the phases into which the crystal would decompose, in its place", "solid Cu₄Si from our own calculations", "solid Si₂Te₃ from our own calculations", "solid Cu₃SiTe₄ from Alexandria"]}}, "structure": {"cell": {"a": 7.191, "b": 12.532, "c": 7.208, "beta": 108.97}, "sites": [["Cu", "4a", 0, 0.0851, 0], ["Cu", "4a", 0.0127, 0.2534, 0.5045], ["Si", "4a", 0.0219, 0.415, 0.0201], ["Te", "4a", 0.3799, 0.084, 0.1345], ["Te", "4a", 0.3858, 0.2481, 0.6329], ["Te", "4a", 0.391, 0.4151, 0.1265]], "relaxed_in": "r²SCAN+rVV10", "starting_structure": "a calculated one from the Materials Project"}, "ground_state": {"method": "r²SCAN+rVV10", "program": "our DFT code", "energy_above_hull_meV_per_atom": 21, "magnetic_order": "none"}, "notes_on_the_results": {"notes": ["Charges from 0 to −2 were calculated, in a supercell of 48 atoms whose images lie 11.0 Å apart. There, at one mean-value k-point, away from Γ, VASP relaxed ten defect structures with PBEsol, and then, with r²SCAN+rVV10, the best at each charge that the defect held. A relaxation stops, often at its first step in the second functional, once it is predicted to gain under 4 meV more in the first or 8 meV in the second, and that gain is counted. One that runs out of steps may have up to 50 meV left. The size correction (after Kumagai and Oba) uses a static permittivity of 11.8 to 14.0 by axis, from our DFT code's perturbation theory with r²SCAN. That functional gives this crystal a direct gap of only 0.52 eV, so the permittivity is a rough one, from a coarse k-mesh that avoids the points of high symmetry. Of three sites it is on the one that is lowest at a charge of −2, by 0.93 and 1.01 eV in PBEsol. Its other charges were started only there, and on another site its levels may differ.", "Aligned by the mean electrostatic potential, HSE06's valence-band top lies 0.38 eV below r²SCAN+rVV10's, and its conduction-band bottom 0.09 eV above r²SCAN+rVV10's, whose gap is 0.41 eV with the supercell's settings. These values leave out spin–orbit coupling, which narrows the ground state's gap by 0.15 eV. Unless it is said below, a deep level stays put while those edges move, so its depth changes by that edge's shift.", "The level (0/−1) is shallow: no deeper state of its hole was found by a search that began in PBEsol, and a hydrogen-like model with a calculated band mass of 0.32 free-electron masses binds it by roughly 0.027 eV. The level (−1/−2) is shallow: no deeper state of its hole was found by a search that began in PBEsol, and a hydrogen-like model with a calculated band mass of 0.32 free-electron masses binds it by roughly 0.11 eV.", "At a charge of −2, it has 2 Cu at 2.29 Å and 2 Si at 2.35 Å, where Te had 2 Cu at 2.55 to 2.59 Å and 2 Si at 2.60 to 2.63 Å.", "These energies put the crystal 21 meV per atom above its competing phases of other formulas, which is within the functional's error, so it is taken as level with them, which narrows the chemical potentials' range or fixes them.", "No run was made at a positive charge, since the search stops where PBEsol shows no level of the defect's own for more holes, so such a state isn't ruled out.", "The remaining notes are on the crystal's structure and ground state.", "Only estimates put some other structures of this formula higher, so one may still be lower. They rest on stored DFT results in our DFT code's r²SCAN, shifted by a fit to the scale of our DFT code's r²SCAN+rVV10. Only the shift depends on structures that a learned potential relaxed."], "on_the_method": {"known_error": "This sort of defect wasn't checked systematically, but donors' levels deeper than 0.1 eV were 0.4 eV from measured ones on average, and anion vacancies' 0.6 eV; formation energies were 0.5 eV off for Schottky and Frenkel pairs, nearly all in halides, and a like calculation of neutral oxygen vacancies was 0.8 eV off."}}, "run_times": {"this_property": ["Our DFT code, r²SCAN single point (12 atoms, 36 k-points): 15 s on 4 vCPUs (Intel Xeon 6975P-C).", "Our DFT code, r²SCAN single point (12 atoms, 135 k-points): 18 s on 16 vCPUs (AMD EPYC).", "Our DFT code, r²SCAN single point with band energies (12 atoms, 80 k-points, bands at 146 k-points): 3 s on one H100 GPU.", "Our DFT code, r²SCAN single point with band energies (12 atoms, 80 k-points, bands at 37 k-points): 42 s on 4 vCPUs (Intel Xeon Platinum 8488C).", "Our DFT code, r²SCAN single point with band energies (12 atoms, 80 k-points, bands at 15 k-points): 9 s on 16 vCPUs (AMD EPYC).", "Our DFT code, HSE06 single point with band energies (12 atoms, 60 k-points, bands at 4 k-points): 4.3 min on 16 vCPUs (AMD EPYC).", "Our DFT code, HSE06 single point (12 atoms, 60 k-points): 3.3 min on 16 vCPUs (AMD EPYC).", "Our DFT code, r²SCAN single point with band energies (12 atoms, 4×4×4 k-mesh, bands at 4 k-points): 17 s on 4 vCPUs (Intel Xeon 6975P-C).", "Our DFT code, r²SCAN DFPT permittivity and Born charges with their ground state (12 atoms, 3×3×3 k-mesh): 14 min on 4 vCPUs (Intel Xeon 6975P-C).", "Our DFT code, r²SCAN DFPT Γ-point phonons with their ground state (12 atoms, 3×3×3 k-mesh): 40 min on 16 vCPUs (Intel Xeon).", "pydefect, finite-size charge corrections, 8 runs: 2 to 3 s each on 4 vCPUs, summing to 17 s.", "Its runs, timed or not, include those on the perfect crystal, and any on an element, but not those behind its hull of competing phases."]}}